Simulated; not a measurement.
{"formula": "Pb6B10O21", "space_group": "P-1", "property": "spin–orbit splittings at the band edges", "method": {"name": "r²SCAN with spin–orbit coupling", "program": "dft", "known_error": "In our tests on 11 semiconductors with no atom heavier than tellurium, r²SCAN's split-off energies were typically 5% under the measured ones (in Carrier and Wei, arXiv:cond-mat/0403409), while its gaps are usually too narrow, and its spin splittings have had only one test against measurement (Sakano et al., arXiv:1205.3005)."}, "notes": ["The bands, and so the gap, were made self-consistent with spin–orbit coupling, with no atom moved.", "The crystal has an inversion, which with time reversal keeps every level twofold, so no band's spins are split.", "Coordinates of k are in the reciprocal axes of the conventional cell.", "The remaining notes are on the crystal's structure and ground state.", "The gap in r²SCAN is typically 20 to 30% too narrow, by our tests.", "With spin–orbit coupling a gap in r²SCAN is usually too narrow, so it needn't be nearer the real one than the gap without."], "structure": {"cell": {"a": 6.848, "b": 7.007, "c": 11.185, "alpha": 82.92, "beta": 78.3, "gamma": 61.16}, "sites": [["Pb", "2i", 0.0344, 0.7608, 0.5898], ["Pb", "2i", 0.241, 0.2638, 0.064], ["Pb", "2i", 0.3438, 0.1433, 0.6986], ["B", "2i", 0.1674, 0.5344, 0.2979], ["B", "2i", 0.2179, 0.869, 0.9451], ["B", "2i", 0.2768, 0.8255, 0.2415], ["B", "2i", 0.4444, 0.5672, 0.796], ["B", "2i", 0.4727, 0.3291, 0.4272], ["O", "1a", 0, 0, 0], ["O", "2i", 0.0312, 0.4816, 0.7112], ["O", "2i", 0.1135, 0.7674, 0.2938], ["O", "2i", 0.2328, 0.0375, 0.2379], ["O", "2i", 0.2455, 0.4286, 0.4179], ["O", "2i", 0.2604, 0.6828, 0.8919], ["O", "2i", 0.3519, 0.4227, 0.2002], ["O", "2i", 0.3717, 0.6641, 0.6739], ["O", "2i", 0.3737, 0.9359, 0.9455], ["O", "2i", 0.4475, 0.7778, 0.471], ["O", "2i", 0.4989, 0.6697, 0.2001]], "relaxed_in": "r²SCAN", "starting_structure": "a measured one from the Crystallography Open Database"}, "values": {"r²SCAN_gap_without_the_coupling_eV": 3.62, "r²SCAN_gap_with_the_coupling_eV": 3.4, "valence_top_at": "Γ", "conduction_bottom_at": "zone-boundary point k = (0.5, 0, 0)", "valence_spin_splitting_meV": 0, "valence_spin_splitting_coefficient_α_eV_Å": 0, "conduction_spin_splitting_meV": 0, "conduction_spin_splitting_coefficient_α_eV_Å": 0}, "ground_state": {"method": "r²SCAN", "program": "dft", "energy_above_hull_meV_per_atom": 1, "magnetic_order": "none"}, "notes_on_the_results": {"notes": ["Without the coupling, neither edge is a threefold level that lies clear of the other bands, so no split-off energy is given."]}, "run_times": {"this_property": ["r²SCAN+SOC single point with band energies (37 atoms, 24 k-points, with a search for the band edges over many further k-points): 36 s on 16 vCPUs (AMD EPYC)."]}}